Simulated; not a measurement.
{"conductor": "Cu (fcc)", "boundary": "Σ17 (410)[001] symmetric tilt boundary", "disorientation_deg": 28.1, "guest": "F", "series": ["The resistance that guests add to the Σ17 (410)[001] symmetric tilt boundary of Cu (fcc)", "The resistance that F adds to conductors' grain boundaries"], "method": "Landauer transmission at zero bias between two semi-infinite perfect crystals, from plane-wave PAW DFT in our DFT code, in r²SCAN, PBEsol and LAK (the meta-GGA of Lebeda, Aschebrock and Kümmel), all on one structure. The junction's potential comes from a slab of 111 atoms, with about 15 Å or more of each crystal, k-points that span 38 Å or more, a Gaussian smearing of 0.1 eV and no search for lower electronic states. Each crystal's potential comes from a bulk run of its own. The plane waves fade out smoothly around 570 eV in r²SCAN, 510 eV in PBEsol and 570 eV in LAK. The conductance per area, G, is averaged over the electrons' energies at 300 K, with the atoms at rest, and is summed over 618 inequivalent k-points in r²SCAN, which the program refined. With G₁ and G₂ the perfect crystals' ballistic conductances, the specific resistance is 1/G − (1/G₁ + 1/G₂)/2, a formula that takes the arriving electrons' directions to be randomised. 1 fΩ m² is 10⁻¹⁵ Ω m². Those sizes and methods are of the cell with 3.79 guests per nm². The clean boundary has the same cutoffs, in its own repeat.", "structure_found_by": "The clean boundary is flat, ordered and at 0 K. 1,750 trials on interatomic potentials, ranked by the learned potential PET-MAD, proposed its forms. r²SCAN relaxed the best in a periodic bicrystal, whose boundaries are about 12 Å apart, and this is the lowest that ended soundly, or the simplest that ties with it. It was then set between two perfect crystals at r²SCAN's lattice, which were held at the offset of that bicrystal's grains, and r²SCAN relaxed the 18 Å between them again, in a slab with about 7 Å or more of each. At 1.26 guests per nm², a learned potential proposed the guest's sites, r²SCAN relaxed 8 of them, and the lowest sound one was taken. Each denser cell starts from that site in a smaller repeat, with no new search, so it needn't be the lowest form at its coverage, and whether it would form wasn't calculated. Every cell was relaxed as a bicrystal with guests at one of its two boundaries, whose grains could part and slide, and then between perfect crystals as the clean one was. The guests are an ordered array, and not a random one. The dilute guest had no moment over 0.1 μB, so no cell has spin.", "tests": "On 15 ordered grain boundaries in 11 conductors, 25 Å of each crystal in the slab changed the resistance by at most 0.5%. Relaxing a region about 10 Å thicker around each of those boundaries changed its resistance by at most 2%. As a second code, SIESTA with TBtrans repeated 200 of our smaller ordered boundaries in PBEsol, on the same structures and by the same formula. Of those, 95 had a guest, and 183 were drawn at random. It gave no result on 2 more. Our DFT code's whole resistance differed from SIESTA's by a median 1.3%, and by at most 20%. In seven null tests, in which the guest was the host's own atom in a shaken supercell, the resistance came within 1.5% of the clean boundary's, and our margin for a real change is twice that. Without the refined run, what the guests add in the main method moved by a median 0.2% of the clean boundary's resistance, and by at most 3%, in 51 cells of 19 cases. A null test at copper's coherent twin was then 3.6% off, so without that run the margin is 7% at a boundary that reflects under a tenth.", "lab_check": "We found no usable measurement of what a known amount of an impurity adds to a boundary's resistance. On elemental metals' clean boundaries this method missed its lab check, as in earlier studies, since real polycrystals resisted up to several times as much.", "the_dilute_site": {"about": "In r²SCAN, PBEsol and RPBE, on r²SCAN's structures, scaled to each method's lattice, at a fixed length and at 0 K. A negative energy favours the boundary over the guest's lowest site in the bulk. In 20 tests, twice the area moved such an energy by about 0.04 eV on average (3 to 6% of the mean size), and by 0.2 eV at most. The lab check above isn't of these energies.", "sort": "in place of Cu", "distance_from_the_boundary's_plane_A": 0.84, "segregation_energy_eV": {"r²SCAN": -1.17, "PBEsol": -1.08, "RPBE": -1.0}}, "by_coverage": [{"guests_per_nm2": 1.26, "guests'_spacing_along_their_rows_and_between_those_A": [9.1, 8.7], "doubts": ["Some of these results are doubtful; see the notes after them."], "results": {"r²SCAN": {"specific_resistance_fOhm_m2": 0.245, "conductance_per_fOhm_m2": 0.8883, "perfect_crystal's_ballistic_conductance_per_fOhm_m2": 1.13, "percent_of_channels_reflected": 21.7, "program's_estimate_of_the_k_sum's_error_in_the_conductance_percent": 0.5}, "PBEsol": {"specific_resistance_fOhm_m2": 0.24, "conductance_per_fOhm_m2": 0.894, "perfect_crystal's_ballistic_conductance_per_fOhm_m2": 1.14, "percent_of_channels_reflected": 21.4, "program's_estimate_of_the_k_sum's_error_in_the_conductance_percent": 0.5}, "LAK": {"specific_resistance_fOhm_m2": 0.251, "conductance_per_fOhm_m2": 0.8814, "perfect_crystal's_ballistic_conductance_per_fOhm_m2": 1.13, "percent_of_channels_reflected": 22.1, "program's_estimate_of_the_k_sum's_error_in_the_conductance_percent": 0.5}}, "clean_boundary's_specific_resistance_fOhm_m2": {"r²SCAN": 0.129, "PBEsol": 0.128, "LAK": 0.133}, "added_resistance_fOhm_m2": {"r²SCAN": 0.115, "PBEsol": 0.112, "LAK": 0.118}, "added_as_percent_of_the_clean": {"r²SCAN": 89, "PBEsol": 87, "LAK": 88}, "agreement": "All 3 methods with a value have it raise the resistance, by 87% to 89%.", "in_r²SCAN": {"guest's_neighbours_within_1.25_times_its_shortest_bonds_A": {"Cu": [2.05, 2.11, 2.11, 2.26]}, "widening_over_the_clean_boundary_A": -0.03, "grains'_slide_from_the_start_A": 0.07, "largest_change_in_a_distance_under_3.5_A_from_the_start_A": 0.03, "guest's_Bader_charge_e": -0.77}, "notes_on_the_results": {"doubts": ["In r²SCAN and PBEsol and LAK this cell or the clean one lacks the second, refined self-consistent run, so their difference is less sure."]}}, {"guests_per_nm2": 3.79, "guests'_spacing_along_their_rows_and_between_those_A": [3.6, 7.4], "doubts": ["Some of these results are doubtful; see the notes after them."], "results": {"r²SCAN": {"specific_resistance_fOhm_m2": 0.5, "conductance_per_fOhm_m2": 0.7242, "perfect_crystal's_ballistic_conductance_per_fOhm_m2": 1.14, "percent_of_channels_reflected": 36.2, "program's_estimate_of_the_k_sum's_error_in_the_conductance_percent": 0.5}, "PBEsol": {"specific_resistance_fOhm_m2": 0.478, "conductance_per_fOhm_m2": 0.7376, "perfect_crystal's_ballistic_conductance_per_fOhm_m2": 1.14, "percent_of_channels_reflected": 35.3, "program's_estimate_of_the_k_sum's_error_in_the_conductance_percent": 0.5}, "LAK": {"specific_resistance_fOhm_m2": 0.513, "conductance_per_fOhm_m2": 0.7166, "perfect_crystal's_ballistic_conductance_per_fOhm_m2": 1.13, "percent_of_channels_reflected": 36.8, "program's_estimate_of_the_k_sum's_error_in_the_conductance_percent": 0.5}}, "clean_boundary's_specific_resistance_fOhm_m2": {"r²SCAN": 0.129, "PBEsol": 0.128, "LAK": 0.133}, "added_resistance_fOhm_m2": {"r²SCAN": 0.371, "PBEsol": 0.35, "LAK": 0.38}, "added_as_percent_of_the_clean": {"r²SCAN": 288, "PBEsol": 274, "LAK": 285}, "agreement": "All 3 methods with a value have it raise the resistance, by 274% to 288%.", "in_r²SCAN": {"guest's_neighbours_within_1.25_times_its_shortest_bonds_A": {"Cu": [2.12, 2.12, 2.12, 2.14]}, "widening_over_the_clean_boundary_A": -0.07, "grains'_slide_from_the_start_A": 0.43, "largest_change_in_a_distance_under_3.5_A_from_the_start_A": 0.27, "guest's_Bader_charge_e": -0.77}, "notes_on_the_results": {"doubts": ["From its start at the searched site the grains slid by 0.4 Å, and neighbours' distances changed by up to 0.3 Å. So the boundary has changed its form, and the added resistance includes that.", "In r²SCAN and PBEsol and LAK this cell or the clean one lacks the second, refined self-consistent run, so their difference is less sure."]}}], "the_boundary": {"about": "In r²SCAN, for the clean boundary in the periodic bicrystal. A bond joins atoms within 3.05 Å. An atom is disturbed if its neighbours lie, as a root mean square, over a tenth of the shortest bond from their places in either grain.", "lattice_constants_A": [3.576, 3.576, 3.576], "energy_J_m2": 0.984, "excess_volume_A3_per_A2": 0.25, "repeat's_area_A2": 26.4, "the_boundary's_plane_is": "a mirror", "disturbed_atoms_per_nm2": 26.6, "net_bonds_missing_per_nm2": 11.4, "shortest_distances_A": {"bicrystal": {"Cu–Cu": 2.31}, "bulk": {"Cu–Cu": 2.53}}}, "structure_at_3.79_guests_per_nm2": {"guest's_place_among_the_atoms_between_counted_from_0": 18, "repeat_in_the_plane_A": [[3.5757, 0.0, 0.0], [-1.7878, 7.3714, 0.0]], "lower_crystal": {"fills_the_heights_below_A": 2.953, "vectors_A": [[-3.5757, 0.0, 0.0], [-1.7878, -7.3714, 0.0], [-1.7878, -1.7344, 0.4336]], "atoms_A": [["Cu", 0.005, 4.575, 5.771]]}, "atoms_between_A": [["Cu", 0.005, 0.24, 3.174], ["Cu", 0.004, 5.877, 3.603], ["Cu", 1.795, 4.148, 4.036], ["Cu", 0.002, 2.416, 4.462], ["Cu", 1.792, 0.671, 4.907], ["Cu", 1.792, 6.306, 5.348], ["Cu", 0.009, 4.577, 5.782], ["Cu", 1.788, 2.854, 6.193], ["Cu", 0.003, 1.128, 6.62], ["Cu", 0.005, 6.749, 7.08], ["Cu", 1.799, 4.989, 7.535], ["Cu", 0.001, 3.283, 7.979], ["Cu", 1.792, 1.594, 8.343], ["Cu", 1.793, 7.184, 8.759], ["Cu", -0.011, 5.438, 9.204], ["Cu", 1.818, 3.65, 9.774], ["Cu", -0.003, 1.998, 10.166], ["Cu", 1.782, 0.23, 10.328], ["F", 0.895, 5.03, 11.1], ["Cu", 0.003, 0.24, 11.858], ["Cu", 1.787, 1.997, 12.013], ["Cu", -0.035, 3.645, 12.401], ["Cu", 1.798, 5.444, 12.973], ["Cu", -0.008, 7.189, 13.423], ["Cu", -0.007, 1.6, 13.845], ["Cu", 1.784, 3.287, 14.201], ["Cu", -0.014, 4.989, 14.643], ["Cu", 1.78, 6.75, 15.102], ["Cu", 1.782, 1.132, 15.565], ["Cu", -0.003, 2.858, 15.993], ["Cu", 1.776, 4.577, 16.399], ["Cu", -0.007, 6.305, 16.831], ["Cu", -0.007, 0.67, 17.273], ["Cu", 1.783, 2.416, 17.72], ["Cu", -0.011, 4.149, 18.148], ["Cu", 1.78, 5.877, 18.575], ["Cu", 1.78, 0.24, 19.005], ["Cu", -0.007, 1.974, 19.444], ["Cu", 1.778, 3.711, 19.882], ["Cu", -0.008, 5.444, 20.315], ["Cu", 1.779, 7.176, 20.743]], "upper_crystal": {"fills_the_heights_above_A": 20.963, "vectors_A": [[3.5757, 0.0, 0.0], [1.7878, 7.3714, 0.0], [1.7878, 1.7344, 0.4336]], "atoms_A": [["Cu", 1.779, 2.405, 17.711]]}}, "run_times": ["r²SCAN relaxation between two leads, in our DFT code (73 atoms): 11 s on one H200.", "r²SCAN relaxation of a bicrystal and its third vector, in our DFT code, 2 runs (162 atoms): 15 to 16 s each on one H100.", "r²SCAN relaxation between two leads, in our DFT code, 2 runs (73 to 219 atoms): 155 to 577 s each on 32 vCPUs (AMD EPYC).", "r²SCAN transmission in our DFT code, 2 runs (111 to 333 atoms): 97 to 616 s each on one H100.", "PBEsol transmission in our DFT code, 3 runs (111 to 333 atoms): 80 to 489 s each on one H100.", "LAK transmission in our DFT code, 3 runs (111 to 333 atoms): 75 to 704 s each on one H100.", "r²SCAN relaxation of a bicrystal and its third vector, in our DFT code, 2 runs (54 atoms): 30 to 131 s each on 16 vCPUs (AMD EPYC, Intel Xeon 6975P-C).", "r²SCAN transmission in our DFT code (111 atoms): 882 s on 32 vCPUs (AMD EPYC)."]}